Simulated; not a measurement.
{"formula": "Ba2Ho(BO3)2Cl", "space_group": "P2_1/m", "property": "band gap", "method": {"name": "HSE06, without phonons or spin–orbit coupling", "program": "our DFT code"}, "notes": ["Real 4f levels can lie within the gap, and absorb light below it.", "Coordinates of k are in the reciprocal axes of the conventional cell.", "The remaining notes are on the crystal's structure and ground state.", "Ho is calculated as trivalent, with its 4f electrons held in the core, so their moment and levels are left out. Its PAW file is pslibrary's, regenerated with an added f projector that was set by agreement with VASP."], "structure": {"cell": {"a": 6.412, "b": 5.297, "c": 11.283, "beta": 96.17}, "sites": [["Ba", "2e", 0.0915, 0.25, 0.205], ["Ba", "2e", 0.3433, 0.25, 0.5757], ["Ho", "2e", 0.3484, 0.25, 0.9138], ["B", "2e", 0.6232, 0.25, 0.2733], ["B", "2e", 0.7898, 0.25, 0.9278], ["O", "2e", 0.4761, 0.25, 0.3531], ["O", "2e", 0.9938, 0.25, 0.9075], ["O", "4f", 0.2921, 0.5272, 0.764], ["O", "4f", 0.3255, 0.5303, 0.0649], ["Cl", "2e", 0.8513, 0.25, 0.5869]], "relaxed_in": "r²SCAN", "starting_structure": "a measured one from the Crystallography Open Database"}, "values": {"band_gap_eV": 5.82, "gap_type": "indirect", "valence_top_at": "zone-boundary point k = (0.5, 0, 0)", "conduction_bottom_at": "Γ", "least_direct_gap_eV": 5.92, "least_direct_gap_at": "Γ"}, "ground_state": {"method": "r²SCAN", "program": "our DFT code", "energy_above_hull_meV_per_atom": 0, "band_gap_eV": 4.78, "magnetic_order_without_4f_moments": "none"}, "notes_on_the_results": {"on_the_method": {"known_error": "In our tests on crystals other than halides to which it gave 4 to 6 eV, HSE06 missed 14 measured band gaps by 0.4 eV on average, nearly always too narrow, and 28 edges of absorption by as much, either way."}}, "run_times": {"this_property": ["Our DFT code, HSE06 single point with band energies (24 atoms, 18 k-points, bands at 6 k-points): 3.0 min on 16 vCPUs (AMD EPYC)."]}}